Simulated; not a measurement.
{"formula": "YNiPd2Ga4", "space_group": "R-3m", "property": "plasma frequency and Fermi velocity", "method": {"name": "r²SCAN", "program": "The DFT code and BoltzTraP2 26.3.1", "known_error": "In our tests on 28 metals, its plasma frequencies missed the measured ones by 13% in the median and were mostly too high, most of all in the magnets Fe and FeSn, at 1.7 and 2.6 times the measured."}, "notes": ["BoltzTraP2 interpolated the bands from 512 irreducible k-points. The sums over the Fermi surface are at 300 K, without spin–orbit coupling. The plasma frequency is Drude's, unscreened. All electrons are taken to have one mean free path λ, which isn't calculated. Correlations that make electrons heavier are left out."], "values": {"plasma_frequency_eV": 5.22, "rms_fermi_velocity_1e5_m_per_s": 6.56, "resistivity_times_mean_free_path_1e-16_ohm_m2": 12.6, "lowest_plasma_frequency_eV": 3.28, "highest_plasma_frequency_eV": 5.95, "resistivity_times_mean_free_path_along_best_axis_1e-16_ohm_m2": 9.93, "resistivity_times_mean_free_path_along_worst_axis_1e-16_ohm_m2": 27.3}, "structure": {"cell": {"a": 4.193, "c": 25.771}, "sites": [["Y", "3a", 0, 0, 0], ["Ni", "3b", 0, 0, 0.5], ["Pd", "6c", 0, 0, 0.239], ["Ga", "6c", 0, 0, 0.1359], ["Ga", "6c", 0, 0, 0.4022]], "relaxed_in": "r²SCAN", "starting_structure": "a calculated one from the Alexandria database"}, "ground_state": {"method": "r²SCAN", "program": "dft", "energy_above_hull_meV_per_atom": 90, "magnetic_order": "none"}, "notes_on_the_results": {"notes": ["The plasma frequency is 5.95 eV in the ab plane and 3.28 along c, with a root mean square of 5.22. On their own k-mesh, these sums have 0.40 states per eV and atom at the Fermi level.", "The resistivity times λ is 9.93 × 10⁻¹⁶ Ω m² in the ab plane and 27.3 along c, with a harmonic mean of 12.6."]}, "run_times": {"this_property": ["r²SCAN single point with band energies (8 atoms, 432 k-points, bands at 80 k-points): 24 s on 4 vCPUs (Intel Xeon).", "r²SCAN single point with band energies, 4 runs (8 atoms, 432 k-points): from 6 s (bands at 320 k-points) to 14 s (bands at 512 k-points) on 16 vCPUs, summing to 41 s.", "BoltzTraP2, band interpolation and Boltzmann transport, 3 runs (8 atoms, 6 bands): from 9 s (80 irreducible k-points) to 13 s (512 irreducible k-points) on 4 vCPUs (AMD EPYC), summing to 34 s.", "Together these used 15 vCPU-minutes."]}}